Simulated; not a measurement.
{"material": "amorphous Ta₅₆Ti₄₄ oxide", "family": "amorphous high-κ oxides", "design": {"base": "Ta", "second": "Ti", "second_percent": 44, "third": null, "third_percent": 0, "fourth": null, "fourth_percent": 0, "nitrogen": 0}, "nominal_atomic_percent": {"O": 69.51, "Ta": 17.07, "Ti": 13.41}, "method": "The learned potential PET-MAD-S 1.6 cooled 6 melts of about 100 atoms (starting temperature 3600 to 4200 K) at 80 to 93 K/ps, with its pressure corrected to DFT's, to 45% of their starting temperature, and then to 300 K in a few ps. r²SCAN+rVV10 then relaxed each glass's atoms and volume at 0 K. Springs kept the hot anions from pairing. So fast a quench leaves more disorder than a real glass has, and the composition may really crystallise or unmix. VASP then calculated the cells in r²SCAN+rVV10 at one k-point, without spin. A cell counts as relaxed if no force is over 0.15 eV/Å. A learned potential proposes how the ions follow a strain or a field, and directions in which it slides are pinned. That can leave one cell's modulus a fifth too high. The moduli are Voigt's averages, an upper bound. Neighbours are counted within 1.32 times the cation's usual distance to its three nearest anions, and their means are over the cations. The mean bond length averages each kind of bond's median. The formation energy is from the elements' crystals and molecules, whose runs had their own cutoff and k-meshes, with no correction. The electrons' responses are plain r²SCAN's. The spectrum is of independent electrons on a finer mesh, with the empty bands raised by HSE06's shift. Tauc's line is fitted where α is 30,000 to 200,000 per cm, and no gap is given where it ends well below the cells' lowest transitions. The index is at 633 nm, from ε∞ in a finite field, with that spectrum's dispersion.", "check_against_measurements": {"summary": "Against measurements on dense films and bulk glasses of oxides and oxynitrides, this method's mean error, and its root-mean-square error in a change, were: density 1% low and 5% (45 cases); Young's modulus 18% low and 21% (29 cases); index 1% high and 3% (34 cases); dielectric constant κ 3% low and 37% (76 cases); Tauc gap 13% low and 23% (31 cases, and 1 with no value). Over amorphous materials of all sorts, they were 1% high and 2% for 50 bond lengths, and 1% high and 13% for 53 coordination numbers. No formation energy or thermal conductivity was compared.", "properties": {"density": {"bar": "met", "least_change_taken_as_resolved": "12%"}, "Young's modulus": {"bar": "missed, with an error in a change of 21% (23% among films), against a bar of 11% and 64% for predicting no change", "least_change_taken_as_resolved": "26%"}, "refractive index": {"bar": "missed, with an error in a change of 4.1% among films, against a bar of 3.5% and 19% for predicting no change", "least_change_taken_as_resolved": "7%"}, "dielectric constant κ": {"bar": "missed, with an error in a change of 37% (45% among films), against a bar of 15% and 90% for predicting no change", "least_change_taken_as_resolved": "57%"}, "Tauc gap": {"bar": "missed, with an error in a change of 23%, against a bar of 9% and 39% for predicting no change", "least_change_taken_as_resolved": "26%"}, "mean bond length": {"bar": "missed, with an error in a change of 2.7% among films, against a bar of 2% and 22% for predicting no change", "least_change_taken_as_resolved": "4%"}, "mean coordination number": {"bar": "missed, with an error in a change of 13% (15% among films), against a bar of 10% and 69% for predicting no change", "least_change_taken_as_resolved": "17%"}}}, "density_g_per_cm3": {"mean": 6.269, "standard_error": 0.112, "cells": 6}, "youngs_modulus_gpa": {"mean": 97.187, "standard_error": 5.967, "cells": 6}, "refractive_index": {"mean": 2.222, "standard_error": 0.025, "cells": 4}, "static_dielectric_constant": {"mean": 22.828, "standard_error": 0.89, "cells": 4}, "tauc_gap_ev": {"mean": 4.272, "standard_error": 0.094, "cells": 4}, "mean_coordination": {"mean": 5.59, "standard_error": 0.064, "cells": 6}, "mean_bond_length_angstrom": {"mean": 1.943, "standard_error": 0.007, "cells": 6}, "formation_energy_ev_per_atom": {"mean": -3.127, "standard_error": 0.005, "cells": 6}, "reuss_lower_bound_on_youngs_modulus_gpa": 86.883, "neighbours": {"O": {"Ta": {"number": 1.42, "median_distance_angstrom": 1.962}, "Ti": {"number": 1.034, "median_distance_angstrom": 1.916}}, "Ta": {"O": {"number": 5.804, "median_distance_angstrom": 1.962}}, "Ti": {"O": {"number": 5.321, "median_distance_angstrom": 1.916}}}, "spectrum": {"note": "Near and below the gap it includes the defect states that so fast a quench leaves.", "photon_energy_ev": [3.3, 3.8, 4.3, 4.8, 5.3, 5.8, 6.3, 6.8, 7.3], "epsilon_2": [0.0, 0.0, 0.048, 0.973, 3.362, 5.116, 5.886, 5.965, 5.69]}, "notes_on_the_results": {"remarks": ["HSE06's highest filled and lowest empty levels at Γ, which may be a defect's, lie 4.40, 4.59, 4.23, 4.29 eV apart in the cells. It puts the six levels on each side of the gap 1.17 eV further apart, on average, than r²SCAN does.", "Tauc's line is fitted to the cells' mean r²SCAN spectrum of independent electrons, raised by that much, where α is 30,000 to 200,000 cm⁻¹. α first reaches 10,000 cm⁻¹ at 4.40 eV and 100,000 cm⁻¹ at 4.90 eV.", "The cells' own indices are 2.189, 2.181, 2.288, 2.230, and those cells' mean density is 6.267 g/cm³."]}, "run_times": ["melt and quench on the learned potential PET-MAD-S 1.6 (with VASP's single points, to correct its pressure), 6 runs (98 to 102 atoms): 7,390 to 12,454 s each on 4 vCPUs (AMD EPYC).", "r²SCAN+rVV10 relaxation in VASP, 6 runs (98 to 102 atoms): 874 to 1,801 s each on 16 vCPUs (AMD EPYC).", "r²SCAN response to a field in VASP, 4 runs (98 to 102 atoms): 1,545 to 3,071 s each on 16 vCPUs (AMD EPYC).", "r²SCAN+rVV10 force constants in VASP, 4 runs (98 to 102 atoms): 515 to 866 s each on 16 vCPUs (AMD EPYC).", "r²SCAN+rVV10 elastic constants in VASP, 6 runs (98 to 102 atoms): 950 to 1,437 s each on 16 vCPUs (AMD EPYC).", "HSE06 levels in VASP, 4 runs (98 to 102 atoms): 228 to 452 s each on 16 vCPUs (AMD EPYC, Intel Xeon).", "r²SCAN optical spectrum in VASP, 4 runs (98 to 102 atoms): 509 to 1,140 s each on 16 vCPUs (AMD EPYC, Intel Xeon).", "r²SCAN response to a field in VASP (again, by damped steps, as the Born charges had missed their sum rule) (98 atoms): 3,509 s on 16 vCPUs (AMD EPYC)."]}